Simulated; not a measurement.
{"formula": "Al3O3(PO4)", "space_group": "R3m", "property": "surface energy and band edges", "of": {"face": "(0 2 -2 1)", "terminations": ["half a plane of O, with 2 O at 0.81 Å beneath it as cut", "half a plane of O, with O at 0.77 Å and Al2O2 at 1.02 Å beneath it as cut"]}, "method": {"name": "r²SCAN on a slab", "program": "dft"}, "notes": ["The cut leaves half of one plane on each side, and a face that ends in a whole plane can have very different values.", "The cut breaks 9.3 Al–O (1.78 to 2.04 Å) and 1.3 P–O (1.51 Å) bonds per nm², for the two new faces together.", "The slab's two sides differ, so its energy and stress are their means, and any pair of numbers is in the order of the terminations.", "The slab is bare and stoichiometric. A learned potential (PET-OMat) chose its cut.", "The remaining notes are on the crystal's structure and ground state.", "The gap in r²SCAN is typically 20 to 30% too narrow, by our tests."], "caution": "Some of these results are doubtful; see the notes after them.", "structure": {"cell": {"a": 7.701, "c": 6.509}, "sites": [["Al", "9b", 0.1272, 0.8728, 0], ["P", "3a", 0, 0, 0.5832], ["O", "3a", 0, 0, 0.8266], ["O", "9b", 0.2063, 0.7937, 0.7723], ["O", "9b", 0.2245, 0.7755, 0.188]], "relaxed_in": "r²SCAN", "starting_structure": "a calculated one, made by putting other elements into a structure from the Materials Project or the Crystallography Open Database and relaxing it with the learned potential PET-OMat", "slab": {"atoms": 132, "thickness_A": 17.8, "surface_cell": {"a": 6.21, "b": 12.43, "gamma": 76.6}}}, "values": {"mean_surface_energy_J_per_m2": null, "ionisation_energy_eV": null, "electron_affinity_eV": null}, "ground_state": {"method": "r²SCAN", "program": "dft", "energy_above_hull_meV_per_atom": 18, "magnetic_order": "none"}, "notes_on_the_results": {"notes": ["As cut, the slab has an electric field inside, from a polar cut or from charge that passes between its sides, and it wasn't relaxed. Another termination of this face needn't have one. Such a field tilts a slab's levels, and makes its energy depend on its thickness. So its figures are unreliable, and none is given as a value."], "on_the_method": {"known_error": "None applies, since it gives no value."}}, "run_times": {"this_property": ["The learned potential PET-OMat, first guess at the structure, which DFT may not use (11 atoms): 10 s on 4 vCPUs (Intel Xeon).", "The learned potential PET-OMat, screening and relaxations of candidate slabs, 5 runs (at most 128 atoms): from 2.7 min (1 face) to 7.8 min (13 faces) on 16 vCPUs, summing to 19 min.", "r²SCAN single point, 18 runs: from 19 s (55 atoms, 25 k-points, cell with vacuum) to 4.0 min (132 atoms, 45 k-points, cell with vacuum) on 16 vCPUs, summing to 23 min.", "r²SCAN single point, 10 runs: from 9 s (11 atoms, 130 k-points) to 2.1 min (11 atoms, 1,694 k-points) on 4 vCPUs, summing to 4.7 min.", "r²SCAN relaxation in a fixed cell, 2 runs (12 k-points, cell with vacuum): 11 s (33 atoms, 5 steps) and 30 s (55 atoms, 6 steps) on 16 vCPUs (Intel Xeon).", "r²SCAN single point with band energies (55 atoms, 20 k-points, bands at 29 k-points, cell with vacuum): 65 s on 16 vCPUs (Intel Xeon).", "r²SCAN single point with band energies, 2 runs (11 atoms, bands at 1 k-point): 4 s (54 k-points) and 5 s (80 k-points) on 4 vCPUs (Intel Xeon).", "HSE06 single point with band energies (11 atoms, 54 k-points, bands at 1 k-point): 7 s on 16 vCPUs (Intel Xeon).", "HSE06 single point (33 atoms, 6 k-points, cell with vacuum): 20 s on 16 vCPUs (Intel Xeon).", "Together these used 12 vCPU-hours.", "These runs were for 7 cuts of its faces together."]}}